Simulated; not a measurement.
{"formula": "Cu2SiS3", "space_group": "Imm2", "property": "effective masses", "method": {"name": "r²SCAN without spin–orbit coupling or phonons, as the bare bands' conductivity masses, averaged over each edge's carriers at 300 K", "program": "The DFT code and BoltzTraP2 26.3.1"}, "notes": ["A carrier's mass is the harmonic mean over directions.", "The distance to the next band is the least at one k-point, among the states within 0.1 eV of the edge.", "Coordinates of k are in the reciprocal axes of the conventional cell.", "The remaining notes are on the crystal's structure and ground state.", "r²SCAN puts Cu's and Ag's filled d levels too high, so such a compound's gap is typically 0.6 to 1.1 eV too narrow, and can close."], "caution": "Some of these results are doubtful; see the notes after them.", "values": {"electron_mass_mₑ": 0.44, "electron_masses_by_direction_mₑ": {"along a": 0.19, "along b": 0.78, "along c": 3.5}, "electron_density_of_states_mass_mₑ": 1.1, "effective_density_of_conduction_states_at_300_K_per_cm3": 2.9e+19, "conduction_bottom_at": "near k = (0, 1, 0.2)", "distance_to_the_next_conduction_band_eV": 1.98, "hole_mass_mₑ": 0.95, "hole_masses_by_direction_mₑ": {"along a": 0.41, "along c": 1.6, "along b": 12}, "hole_density_of_states_mass_mₑ": 2.4, "effective_density_of_valence_states_at_300_K_per_cm3": 9.3e+19, "valence_top_at": "zone-boundary point k = (0, 1, 0)", "distance_to_the_next_valence_band_eV": 0.28}, "structure": {"cell": {"a": 3.634, "b": 10.918, "c": 5.274}, "sites": [["Cu", "4d", 0, 0.3368, 0], ["Si", "2a", 0, 0, 0.032], ["S", "2b", 0, 0.5, 0.2756], ["S", "4d", 0, 0.1629, 0.242]], "relaxed_in": "r²SCAN", "starting_structure": "a calculated one from the Open Quantum Materials Database"}, "ground_state": {"method": "r²SCAN", "program": "dft", "energy_above_hull_meV_per_atom": 17, "magnetic_order": "none"}, "notes_on_the_results": {"notes": ["The gap of these bands, 0.41 eV, is well under HSE06's with spin–orbit coupling, 1.15, so a light band's mass is probably too light.", "The remaining notes are on the crystal's structure and ground state.", "Another structure of this formula, one from the Materials Project in space group Cc, lies 11 meV per atom below the crystal."], "on_the_method": {"known_error": "These bands' gap is far from HSE06's, which our tests don't cover, and a light band's mass can then be off by a factor of two or more."}}, "run_times": {"this_property": ["r²SCAN single point with band energies, 6 runs (6 atoms, 192 k-points): from 12 s (bands at 93 k-points) to 25 s (bands at 320 k-points) on 4 vCPUs (AMD EPYC), summing to 1.9 min.", "BoltzTraP2, band interpolation and Boltzmann transport (6 atoms, 3 bands, 624 irreducible k-points): 28 s on 4 vCPUs (AMD EPYC).", "Together these used 9.4 vCPU-minutes."]}}